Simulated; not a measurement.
{"formula": "LaNi2Si3", "space_group": "I4/mmm", "property": "electric field gradients and quadrupole couplings", "method": {"name": "r²SCAN", "program": "our DFT code", "known_error": "In our tests on 74 crystals, 83 quadrupole couplings of various elements lay typically 10% from the measured ones, and within 25% four times in five, though small ones can be far off."}, "notes": ["The gradients are for atoms at rest. Vzz is the tensor's principal value of largest size. A coupling is the size of eQVzz/h, for the isotope's tabulated quadrupole moment Q (Stone, IAEA, INDC(NDS)-0833, 2021). A site's number counts its element's sites in the structure's order."], "caution": "Some of these results are doubtful; see the notes after them.", "structure": {"cell": {"a": 4.024, "c": 24.207}, "sites": [["La", "4e", 0, 0, 0.1498], ["Ni", "4d", 0, 0.5, 0.25], ["Ni", "4e", 0, 0, 0.405], ["Si", "4e", 0, 0, 0.2999], ["Si", "8g", 0, 0.5, 0.0488]], "relaxed_in": "r²SCAN", "starting_structure": "a calculated one from the Alexandria database"}, "values": {"sites": {"La": {"Vzz_1e21_V_per_m2": 2.85, "asymmetry": 0.0, "Vzz_axis": "along c", "isotope": "139La", "quadrupole_coupling_size_MHz": 14.2, "highest_NQR_line_MHz": 3.04}, "Ni1": {"Vzz_1e21_V_per_m2": -0.77, "asymmetry": 0.0, "isotope": "61Ni", "quadrupole_coupling_size_MHz": 3.0, "highest_NQR_line_MHz": 1.5}, "Ni2": {"Vzz_1e21_V_per_m2": -3.27, "asymmetry": 0.0, "isotope": "61Ni", "quadrupole_coupling_size_MHz": 12.8, "highest_NQR_line_MHz": 6.4}, "Si1": {"Vzz_1e21_V_per_m2": 1.04, "asymmetry": 0.0}, "Si2": {"Vzz_1e21_V_per_m2": 5.32, "asymmetry": 0.64}}}, "ground_state": {"method": "r²SCAN", "program": "our DFT code", "energy_above_hull_meV_per_atom": 100, "magnetic_order": "none"}, "notes_on_the_results": {"notes": ["The gradient at Ni1 and Ni2 is less sure than the known error says. In our repeats of gradients over 0.3 × 10²¹ V/m² that passed our other checks, our DFT code's and VASP's sizes differed by over a quarter at 17 of 48 sites of Ni and 12 of 44 of Ir, against 4% of all others.", "At Ni1, Ni2, Si1 and Si2, a coarser mesh of k-points may change the gradient by up to a quarter, or by 0.04 × 10²¹ V/m² where it is small."]}, "run_times": {"this_property": ["Our DFT code, r²SCAN single point with electric field gradients (12 atoms, 1,024 k-points): 13 s on 16 vCPUs (AMD EPYC).", "Our DFT code, r²SCAN single point with electric field gradients (12 atoms, 576 k-points): 41 s on 4 vCPUs (Intel Xeon).", "Together these used 6.2 vCPU-minutes."]}}